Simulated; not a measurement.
{"step": "RuCl4* → RuCl3* + Cl*", "covered_by": "Cl*, 6 in the cell, or 5.9 a nm²", "face": "Ru(0001)", "about": "Part of a network of reactions for the thermal atomic layer deposition of Ru on itself. The slab was cut from the crystal at rev-vdW-DF2's lattice (a = 2.711, c = 4.276 Å), and is 6.4 Å thick, with its lowest 50% of atoms held. In rev-vdW-DF2's tests of this slab with Cl, CO and an adatom, a finer k-mesh than the energies' moved an energy of adsorption by up to 0.01 eV (0.5%), a wider cell (where the site was the same) by 0.01 eV (0.6%), and more held layers by 0.07 eV (3.3%), where the percentages are of those energies' mean size.", "method": "Plane-wave PAW DFT in our DFT code. rev-vdW-DF2 made the structures and vibrations, from starts that learned potentials proposed, and r²SCAN+rVV10, optB88-vdW and RPBE are single points on those structures. optB88-vdW is close kin to rev-vdW-DF2, so their agreement shows little. RPBE has no dispersion, so it binds large fragments too weakly, to the slab and to each other. A star marks what is adsorbed. Energies are electronic, with no zero-point energy unless they say so. PET-MAD ran with D3 dispersion. The slab is Ru64, with its lowest 32 atoms held, in a cell of 1.02 nm² by 25 Å, with a dipole correction. Its k-mesh is 2×2 shifted for structures and 3×3 shifted for energies, which are extrapolated from a Gaussian smearing of 0.2 eV. Each energy had a search for lower electronic states. rev-vdW-DF2's also tested for a magnet, and the other methods have spin only where it found one. In a bond or a structure the slab's atoms are marked (s) and the layer's (l), and z is from the slab's highest atom under the layer alone. Atoms count as bonded within 1.22 times the sum of their covalent radii plus 0.1 Å, and hollows of different stacking aren't told apart. Wavenumbers are with the slab held still, so by the reduced mass the stretch of a bond to one of its atoms is too low, by up to about half where that atom is much the lighter. The layer is held still too, so the stretch of a heavy atom's bond to one of its light atoms can be several times too low. The layer's copies are spectators, and whatever the equation names is added to them. Every structure has that same count, which stay whole on the slab but are arranged anew, and its energy is taken against the layer alone, as its own search arranged it, which needn't be the lowest way. What is added can squeeze the spectators into the rest of a small cell, which can cost more than on a wide face at this coverage. Only a metal atom that is added, bare or in a complex, may bond to spectators, and not if one of its ligands is their like. Any other bond to one counts as another species, and so as another step. Whether such a layer would form, or last at a process's temperature, isn't tested here. Each reactant and product is at its lowest found, in a cell of its own with the whole layer. But RuCl4* was sought by landing the free molecule, so a lower form may lie behind a barrier. A path may pass through such a form, and the values still count from the given one.", "the_layer_alone_in_rev-vdW-DF2": {"copies_by_their_bonds": {"Cl to 3 Ru": 4, "Cl to 2 Ru": 2}}, "search": "The learned potential PET-MAD began 18 scans and 40 guesses with the bonds half made, tried tops in 64 further arrangements of the spectators, and refined the lowest. DFT tried 3 of its lowest paths, and a lower one may exist. Moves between sites, of the spectators too, are taken to be faster than the step.", "known_errors": ["Against 15 barriers of small molecules on Ru, Rh, Ir and NiAl, derived from measurements (three are those of functionals that match molecular beams, one of them RPBE), the mean absolute error was 0.41 eV (46% of the mean size) in rev-vdW-DF2, 0.50 (55%) in r²SCAN+rVV10, 0.35 (39%) in optB88-vdW and 0.16 (18%) in RPBE. On average rev-vdW-DF2 put the 7 from the gas 0.56 eV (77%) too low, the 5 splittings on the surface 0.29 eV (31%) too low and the 3 recombinations 0.28 eV (22%) too high. In rev-vdW-DF2, 29 differences between them of over 0.2 eV (0.87 on average) were 58% off, and 86% had the right sign. So rev-vdW-DF2 missed our pass mark (0.2 eV and 25%, with differences under 50% off and 85% right in sign). RPBE met it. Trends between faces are barely tested. No measured case had a halogen, a precursor or a large ligand, or was on Mo or a silicide.", "In all 26 whole reactions that were checked against tabulated enthalpies (of metal halides, carbonyls and RuO₄), all four methods put the way from the gaseous precursor to the film too far uphill, by a mean 1.6 to 1.9 eV a molecule (47% to 57% of the mean size). Their spread doesn't show this error, and how it's shared among the steps is unknown.", "That check is of clean faces. Among spectators only two values were checked, water's binding among O on Ru and CO's barrier to burning among O on Rh (with 0.44 of a layer, against the measured 0.5), and the mean absolute error was 0.18 eV (20% of the mean size) in rev-vdW-DF2, 0.33 (37%) in r²SCAN+rVV10, 0.18 (21%) in optB88-vdW and 0.27 (30%) in RPBE. These are too few for a pass.", "A lower arrangement may exist. A fragment that is no step's reactant has seldom had such a start.", "Of 161 random states and tops on covered faces, a search twice as long from another seed found one lower by over 0.1 eV for 29 (18%), by 1.12 eV at most, and only a higher one for 25. It found one for 1 of the 2 that had none.", "In 14 random cases with no spin in the narrower cells, VASP's r²SCAN+rVV10 gave the saddles' heights over their two ends within 0.008 eV of this program's on average (1.0% of their mean size), and 0.04 eV at worst."], "outcome": "On the lowest proposed path DFT couldn't converge this step's saddle, so the barrier is only an estimate, which may be too high or too low. The top is no stationary point: DFT relaxed it with its reacting coordinates held where PET-MAD's path was highest, and with springs on any other bond within the adsorbate that was about to part. ", "top_above_the_reactants_eV": {"clean": {"rev-vdW-DF2": 0.25, "r²SCAN+rVV10": 0.3, "optB88-vdW": 0.27, "RPBE": 0.28}}, "top_above_the_free_molecule_eV": {"clean": {"rev-vdW-DF2": -5.91, "r²SCAN+rVV10": -6.44, "optB88-vdW": -5.77, "RPBE": -3.63}}, "in_rev-vdW-DF2": {"apart": {"RuCl4*": "Ru to 1 Ru; Cl to 1 Ru (×3)", "Cl*": "Cl to 2 Ru"}, "at_the_top": {"bonds_to_the_slab_Å": {"Ru1–Ru(s)": [2.29], "Cl2–Ru(s)": [2.41], "Cl3–Ru(s)": [2.44, 2.54], "Cl5–Ru(s)": [2.38]}, "own_bonds_Å": {"Ru1–Cl2": 2.37, "Ru1–Cl4": 2.24, "Ru1–Cl5": 2.41}, "bader_charge_e": -0.93, "bader_charges_e": {"Ru1": 0.69, "Cl2": -0.4, "Cl3": -0.45, "Cl4": -0.37, "Cl5": -0.41}, "work_function_eV": {"the_layer_alone": 5.26, "with_it": 5.75}, "wavenumbers_cm-1": "26 52 73 85 108 139 161 179 185 228 237 246 258 283 364", "to_the_nearest_spectators_Å": ["Cl5–Cl(l) 3.08", "Cl2–Cl(l) 3.19", "Cl2–Cl(l) 3.35"]}}, "notes": ["Each method takes the free molecule at its own lowest spin, with 0 unpaired electrons in rev-vdW-DF2, but 4 in r²SCAN+rVV10. On the surface they all began from rev-vdW-DF2's spin, so one that favours another may bind it too weakly, by up to several tenths of an eV."], "doubts": ["The barrier to getting through the layer from the gas has no estimate here, and may be what limits this step.", "Some of these results are doubtful; see the notes after them."], "notes_on_the_results": {"doubts": ["In rev-vdW-DF2 1 of 5 starts of RuCl4* didn't stay as they were. The lowest of those bonded to a spectator, or changed or pushed off one, 0.46 eV below the given state, which may be short-lived.", "On PET-MAD 47 of 112 starts of RuCl4* on the clean face broke up, so it may split as it lands. Its state is only the lowest that stayed whole."]}, "run_times": ["a search for a fragment's layers with the learned potential PET-MAD (77 atoms): 969 s on 16 vCPUs (AMD EPYC).", "anneals by molecular dynamics, and relaxations with a learned potential, and not DFT (70 atoms): 92 s on one shared H100.", "relaxations with a learned potential, and not DFT (70 atoms): 1 s on one shared H100.", "rev-vdW-DF2 relaxation of a slab in our DFT code, 4 runs (70 atoms): 33 to 39 s each on 16 vCPUs (AMD EPYC).", "rev-vdW-DF2 single point on a slab in our DFT code, with a search for lower electronic states, 4 runs (70 to 75 atoms): 27 to 1,134 s each on 16 vCPUs (AMD EPYC, Intel Xeon).", "a search for a fragment's poses with the learned potential PET-MAD (69 atoms): 851 s on 16 vCPUs (AMD EPYC).", "a search for a step's saddles with the learned potential PET-MAD, 2 runs (69 to 75 atoms): 719 to 2,254 s each on 16 vCPUs (AMD EPYC, Intel Xeon).", "a search for a fragment's poses among spectators with the learned potential PET-MAD (75 atoms): 582 s on 16 vCPUs (Intel Xeon).", "rev-vdW-DF2 search for a saddle and its ends in our DFT code, with the learned potential PET-MAD choosing the steps (75 atoms): 3,521 s on 16 vCPUs (AMD EPYC).", "r²SCAN+rVV10 single point on a slab in our DFT code, with a search for lower electronic states, 2 runs (70 to 75 atoms): 141 to 296 s each on 16 vCPUs (AMD EPYC).", "optB88-vdW single point on a slab in our DFT code, with a search for lower electronic states, 2 runs (70 to 75 atoms): 41 to 100 s each on 16 vCPUs (AMD EPYC, Intel Xeon).", "RPBE single point on a slab in our DFT code, with a search for lower electronic states, 2 runs (70 to 75 atoms): 38 to 39 s each on 16 vCPUs (AMD EPYC).", "rev-vdW-DF2 force constants of an adsorbate by finite differences in our DFT code (75 atoms): 886 s on 16 vCPUs (Intel Xeon)."]}